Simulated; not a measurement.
{"formula": "TiSn7O16", "space_group": "Immm", "property": "point defect", "of": {"defect": "interstitial H"}, "method": {"name": "HSE06 supercell at one k-point, with the atoms held where r²SCAN left them after a search in PBEsol, and corrected for its size", "program": "VASP 6.6.1, with our DFT code for the band gap and the permittivities, and pydefect 0.10.1 for the correction", "known_error": "This sort of defect wasn't checked systematically, but donors' levels deeper than 0.1 eV were 0.3 eV from measured ones on average, and anion vacancies' 0.5 eV."}, "notes": ["Charges from +1 to −1 were calculated, in a supercell of 96 atoms whose images lie 9.5 Å apart. There, at one mean-value k-point, away from Γ, VASP relaxed eleven defect structures with PBEsol, and then, with r²SCAN, the best at each charge that the defect held. A relaxation stops, often at its first step in the second functional, once it is predicted to gain under 4 meV more in the first or 8 meV in the second, and that gain is counted. One that runs out of steps may have up to 50 meV left. The size correction (after Kumagai and Oba) uses a static permittivity of 13.3 to 18.1 by axis.", "Only its likeliest places were calculated, so a lower one may have been missed. Only the nearest neighbours are listed, so longer bonds may be left out.", "In such a compound of Ti, HSE06's gap may be too wide as well as too narrow, and the levels' depths err with it.", "The remaining notes are on the crystal's structure and ground state.", "The gap in r²SCAN is typically 20 to 30% too narrow, by our tests."], "caution": "Some of these results are doubtful; see the notes after them.", "structure": {"cell": {"a": 6.7, "b": 6.708, "c": 12.692}, "sites": [["Ti", "2a", 0, 0, 0], ["Sn", "2c", 0.5, 0.5, 0], ["Sn", "4i", 0, 0, 0.2474], ["Sn", "4j", 0.5, 0, 0.1236], ["Sn", "4j", 0.5, 0, 0.3757], ["O", "4e", 0.2988, 0, 0], ["O", "4f", 0.1955, 0.5, 0], ["O", "8l", 0, 0.1904, 0.1189], ["O", "8l", 0, 0.1944, 0.374], ["O", "8m", 0.3058, 0, 0.2499]], "relaxed_in": "r²SCAN", "starting_structure": "an ordered model of a disordered alloy, made by putting other elements into a structure from the Materials Project or the Crystallography Open Database and relaxing it with the learned potential PET-OMat"}, "values": {"host_band_gap_eV": 3.39, "stable_charges": [1, 0], "further_charges_may_be_stable": true, "transition_levels": [{"charges": "+1/0", "above_valence_band_eV": null, "below_conduction_band_eV": null}]}, "ground_state": {"method": "r²SCAN", "program": "our DFT code", "energy_above_hull_meV_per_atom": 15, "magnetic_order": "none"}, "notes_on_the_results": {"notes": ["VASP then ran HSE06 on two of the defect's structures and on the perfect cell, with the atoms held. Those are the states that were stable in r²SCAN or might become so, and the hybrid hasn't tested any other charge. The valence-band top is the perfect cell's highest level, moved by r²SCAN's step from its k-point to the true top, and the gap of 3.4 eV is HSE06's by our DFT code. These values leave out spin–orbit coupling, which hardly changes the ground state's gap.", "As the Fermi level rises through the gap, the defect's charge goes from +1 to 0. (+1/0) isn't settled: at a charge of 0, the study in r²SCAN, with self-interaction taken out, traps its electron, and the hybrid binds it less than that study does, and by under 0.6 eV if at all, on a structure from that study. It isn't known whether the defect can turn negative.", "Counting from the valence-band top, the study from r²SCAN's energies, in the same gap, has (+1/0) at 2.81 eV. That study's energy at a charge of 0 isn't plain r²SCAN's, whose self-interaction tends to spread a carrier. The trapped electron's energy is taken from its orbital, as calculated in the same structure without that carrier.", "At a charge of +1, it has 1 O at 0.99 Å.", "With self-interaction taken out, the study in r²SCAN traps an electron 0.58 eV from the conduction-band bottom, at a charge of 0. Methods can differ by half an eV or more on such a carrier, even on one structure.", "These further numbers aren't settled. A state at a charge of 0 isn't counted, since a carrier is bound less than in r²SCAN with its self-interaction taken out. If it is counted, then by HSE06's own states, at +1 and 0, (+1/0) lies 0.19 eV below the conduction-band bottom.", "No starting structure put a second electron into the first one's distortion, so a state with two may lie lower than any here, which would deepen its level or add one."]}, "run_times": {"this_property": ["Our DFT code, r²SCAN single point (24 atoms, 32 k-points): 19 s on 4 vCPUs (Intel Xeon).", "Our DFT code, HSE06 single point (24 atoms, 32 k-points): 62 s on 16 vCPUs (AMD EPYC).", "Our DFT code, r²SCAN single point with band energies (24 atoms, 75 k-points, bands at 4 k-points): 23 s on 4 vCPUs (Intel Xeon).", "Our DFT code, r²SCAN DFPT Γ-point phonons, permittivity and Born charges with their ground state (24 atoms, 72 k-points, further k-points of its own for the field's response): 95 s on 16 vCPUs (AMD EPYC).", "pydefect, finite-size charge corrections, 20 runs: 2 to 6 s each on 4 vCPUs, summing to 69 s.", "Its runs, timed or not, include those on the perfect crystal, and the semilocal search for the defect's structures."]}}